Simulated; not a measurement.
{"subject": "Diffusion of one Mo adatom on Cu(111) with a quarter monolayer of C", "series": ["Adatoms on Cu(111) with a quarter monolayer of C, in which the adatom changes", "Mo adatoms on Cu(111), with a quarter monolayer of an adsorbate, in which the adsorbate changes"], "substrate": "The cell has Cu₆₄C₄ and one adatom, in 10.07 × 10.07 Å at 60°, and is 23.0 Å high. It was cut from the fcc crystal (a = 3.561 Å in r²SCAN+rVV10), with close-packed rows along x, and its lowest 32 atoms are held. The added element's arrangement is a chosen model, p(2×2) and begun in the fcc hollows, and wasn't compared with others, such as mixed, clustered or misfitted ones. The clean slab was relaxed in each semilocal method, also from one random shake, which found nothing lower by over 0.02 eV. No other reconstruction was tried, whatever the real face does.", "method": {"r²SCAN+rVV10": "Plane-wave PAW in the DFT code, with a cutoff of 450 eV (the middle of a smooth one), 3 × 3 k-points centred on Γ, Gaussian smearing of 0.15 eV extrapolated to zero, and a dipole correction. Spin is collinear, with a free moment. Each site and saddle is converged to 0.03 eV/Å on DFT's own forces, and each saddle's DFT curvature along its path is negative or nearly zero, unless a doubt says otherwise. Forces had an SCF tolerance of 1e-6 eV an atom, which is looser than the default. Each energy had the default, and the program's search for lower electronic states.", "PBEsol": "Converged in the same way at its own lattice constant (+0.1%), with a cutoff of 420 eV. r²SCAN+rVV10's points didn't give its barriers, so it had a search of its own, from those paths.", "RPBE": "Converged in the same way at its own lattice constant (+3.2%), with a cutoff of 420 eV. r²SCAN+rVV10's points didn't give its barriers, so it had a search of its own, from those paths.", "search": "The learned potential PET-MAD-S v1.6.0 and then PET-OMAD-S v1.0.0, corrected to this case's 184 r²SCAN+rVV10 points, proposed the structures. From 9 unlike places it found 37 sites and traced 99 paths between sites. Exchange with the surface's atoms isn't covered. Every energy here is DFT's, but which sites a saddle joins, and the stability of each point in other directions, rest on that corrected potential.", "left_out": "The energies have no zero-point or thermal part, and no spin–orbit coupling. The cell is neutral, and the surface has no defects but those named."}, "known_errors": ["No measurement on a strained, capped, alloyed or partly covered metal was compared. Against 87 measured barriers on flat faces, mostly of metals, r²SCAN+rVV10's median error is 26% (0.08 eV), more often too high than too low, which misses our mark of 20%. Between cases that share an adatom or a substrate and differ by over 0.1 eV, it has the right order in 169 of 186 pairs, with a mean error of 47% of the mean difference. The measurements have errors too, and those of different laboratories sometimes differ severalfold. On the 67 that all three have, the median errors are 25% in r²SCAN+rVV10, 26% in PBEsol and 19% in RPBE.", "Against 26 measured adsorption energies of metal atoms, nearly all on metals, r²SCAN+rVV10's median error is 26% (0.53 eV; always guessing the measured median gives 15%), and it binds too strongly in 21. That misses our mark of 10%.", "A harder search from other starts, begun on another potential, was made for 24 random cases of this sort. It changed none of 31 barriers by over 0.03 eV, and 2 more had a value in only one of the searches. Rearranged structures are only met by chance, and it met one over 0.1 eV below the usual search's lowest in 1 of those cases. In one its lowest site was 1.6 eV (20%) higher.", "In 15 random cases on flat metals, two more layers with a finer k-mesh and more vacuum changed barriers by a mean of 0.01 eV (2% of their mean size) and at most 0.03 eV, and adsorption energies by a mean of 0.04 eV (1% or less of their mean size) and at most 0.14 eV. In 1 case the larger cell gave no barrier. In one more the two cells' lowest sites were unlike structures, 2.8 eV apart.", "In 11 random cases on flat metals, a wider cell changed barriers by a mean of 0.01 eV (3% of their mean size) and at most 0.07 eV, and adsorption energies by a mean of 0.04 eV (1% of their mean size) and at most 0.11 eV. In one more the two cells' lowest sites were unlike structures, 1.1 eV apart."], "meanings": "An adsorption energy is from the clean slab and the free atom, and is negative where the atom binds. A barrier for hopping is the highest saddle on the lowest route that was found from the adatom's lowest site to a copy of it, less that site's energy. A structure counts as rearranged, and not as a site, if an atom of the slab has left its place, or if the adatom lies over 2 Å below where it would touch the slab from above (by covalent radii). The capping C isn't counted in that height, so a site may lie between the caps or under them. At a site the C may have moved to the next hollow, but not off the slab.", "doubts": ["Some of these results are doubtful; see the notes after them."], "not_found": ["r²SCAN+rVV10 has no barrier for hopping in the easiest direction, as it didn't converge on a saddle at the top of the path.", "PBEsol has no barrier for hopping in the easiest direction, as its search ended with no route whose site and highest saddle it had both matched to converged ones.", "RPBE has no barrier for hopping in the easiest direction, as its search ended with no route whose site and highest saddle it had both matched to converged ones.", "The adsorption energy isn't given in r²SCAN+rVV10, PBEsol and RPBE, as the adatom seems to set off a change of the whole top layer, which the clean slab lacks."], "sites_and_saddles_in_r²SCAN+rVV10": {"lowest site": {"nearest_neighbours_A": "1 C at 1.86, 1 C at 1.93, 1 Cu at 2.54, 1 Cu at 2.64, 1 Cu at 2.76", "height_over_the_clean_slab's_outermost_atom_A": 0.95, "most_displaced_atom_of_the_slab": "C, by 1.91 Å, with its neighbours 2 Cu at 1.83, 1 Cu at 1.92, 1 Cu at 1.93 Å", "adatom's_Bader_charge_e": 1.03, "adatom's_Hirshfeld_moment_muB": 0.0, "atoms_around_the_adatom_A": "Mo 0.00 0.00 0.00; C -1.32 1.13 -0.66; C 1.76 0.34 -0.71; Cu 0.92 -0.29 -2.36; Cu -1.67 -0.29 -2.03; Cu -0.36 -2.26 -1.54; Cu -0.16 1.92 -2.00; Cu 2.08 -1.70 -0.79; Cu 2.25 1.97 -1.79; Cu -2.74 1.92 -1.82; Cu 3.49 -0.07 -1.90"}, "other site 1": {"energy_over_the_lowest_site_eV": 0.057, "nearest_neighbours_A": "2 C at 1.85, 2 Cu at 2.59, 1 Cu at 2.66", "height_over_the_clean_slab's_outermost_atom_A": 1.03, "most_displaced_atom_of_the_slab": "C, by 1.84 Å, with its neighbours 2 Cu at 1.86, 1 Cu at 1.87, 1 Cu at 1.95, 2 Cu at 1.96 Å", "adatom's_Bader_charge_e": 1.03, "adatom's_Hirshfeld_moment_muB": 0.0, "atoms_around_the_adatom_A": "Mo 0.00 0.00 0.00; C -0.13 -1.71 -0.68; C -1.55 0.74 -0.68; Cu -0.40 1.37 -2.16; Cu 0.99 -1.03 -2.16; Cu -1.64 -0.94 -1.88; Cu 1.95 1.12 -1.62; Cu -0.37 -3.16 -1.88; Cu -2.93 1.26 -1.88; Cu 3.41 -0.96 -2.04; Cu 0.87 3.43 -2.05"}, "other site 2": {"energy_over_the_lowest_site_eV": 0.1, "nearest_neighbours_A": "1 C at 1.87, 1 C at 1.93, 1 Cu at 2.54, 1 Cu at 2.59, 1 Cu at 2.65, 1 Cu at 2.73", "height_over_the_clean_slab's_outermost_atom_A": 0.92, "most_displaced_atom_of_the_slab": "C, by 1.77 Å, with its neighbours 1 Mo at 1.87, 1 Cu at 1.98, 1 Cu at 2.00, 1 Cu at 2.01 Å", "adatom's_Bader_charge_e": 1.01, "adatom's_Hirshfeld_moment_muB": 0.6, "cell's_moment_muB": 0.65, "atoms_around_the_adatom_A": "Mo 0.00 0.00 0.00; C -1.30 1.18 -0.65; C 1.54 0.24 -1.13; Cu 0.06 1.43 -2.10; Cu -1.60 -0.59 -1.95; Cu 0.99 -1.51 -1.95; Cu -0.79 -2.51 -0.72; Cu 2.40 1.84 -1.91; Cu -1.42 3.12 -1.19; Cu -2.85 1.42 -1.87; Cu 3.28 -0.50 -1.88; C 0.44 -3.44 -1.83"}}, "in_the_other_searches": {"PBEsol": {"lowest site": {"nearest_neighbours_A": "2 C at 1.85, 2 Cu at 2.57, 1 Cu at 2.65", "size_of_the_adatom's_moment_muB": 0.0}}, "RPBE": {"lowest site": {"nearest_neighbours_A": "2 C at 1.86, 2 Cu at 2.62, 1 Cu at 2.69", "size_of_the_adatom's_moment_muB": 0.0}}}, "clean_surface": {"work_function_eV": {"r²SCAN+rVV10": 5.76, "PBEsol": 5.71, "RPBE": 5.46}, "top_layer's_d_band_centre_from_the_Fermi_level_eV": {"r²SCAN+rVV10": {"Cu": -3.1}}}, "free_atom": {"moment_muB": {"r²SCAN+rVV10": 6.0, "PBEsol": 6.0, "RPBE": 6.0}}, "notes_on_the_results": {"doubts": ["r²SCAN+rVV10 converged on a lower minimum than the one given, which the search's last paths don't include, so it may have missed a lower site.", "The search met a structure in which the atom has gone beneath the surface, or displaced or reacted with its atoms, and which is 1.90 eV lower in PBEsol and 1.32 eV lower in RPBE. So any barriers are those of a metastable adatom, and the barrier to that structure, which wasn't calculated, may be lower.", "In r²SCAN+rVV10 a path between sites that is lower than the hop leads down into a rearranged structure, on the corrected potential. It wasn't counted as a hop, so the atom may well sink or react before it hops, and no rates are given."]}, "run_times": ["r²SCAN+rVV10 relaxation of a bulk metal in the DFT code (1 atoms): 8 s on 8 vCPUs (AMD EPYC).", "r²SCAN+rVV10 relaxation of a clean slab (68 atoms): 319 s on 16 vCPUs (AMD EPYC).", "search for sites and paths on the learned potential PET-MAD-S v1.6.0 (69 atoms): 7,016 s on 8 vCPUs (AMD EPYC).", "r²SCAN+rVV10 single points that steer the search in the DFT code, 29 runs (69 atoms): 104 to 657 s each on 16 vCPUs (AMD EPYC, AMD EPYC 9755, Intel Xeon, Intel Xeon 6975P-C, Intel Xeon Platinum 8488C).", "search for sites and paths on the learned potential PET-OMAD-S v1.0.0, corrected to the DFT points so far, 30 runs (69 atoms): 2,619 to 19,997 s each on 16 vCPUs (AMD EPYC, Intel Xeon).", "r²SCAN+rVV10 points that settle a minimum, and its search for lower states, in the DFT code, 6 runs (69 atoms): 382 to 1,709 s each on 16 vCPUs (AMD EPYC, Intel Xeon 6975P-C).", "r²SCAN+rVV10 points that settle a saddle, and its search for lower states, in the DFT code, 21 runs (69 atoms): 459 to 1,323 s each on 16 vCPUs (AMD EPYC, AMD EPYC 9755, Intel Xeon, Intel Xeon 6975P-C).", "r²SCAN+rVV10 single points that steer the search in the DFT code, 2 runs (69 atoms): 17 s each on one H100.", "r²SCAN+rVV10 points that settle a saddle, and its search for lower states, in the DFT code, 3 runs (69 atoms): 44 to 79 s each on one H100.", "r²SCAN+rVV10 single point of a clean slab, with the search for lower states, in the DFT code (68 atoms): 460 s on 16 vCPUs (AMD EPYC).", "r²SCAN+rVV10 states of a free atom in the DFT code (1 atoms): 25 s on 8 vCPUs (AMD EPYC).", "PBEsol relaxation of a bulk metal in the DFT code (1 atoms): 7 s on 8 vCPUs (AMD EPYC).", "PBEsol relaxation of a clean slab, 2 runs (68 atoms): 23 to 349 s each on 16 vCPUs (AMD EPYC, Intel Xeon).", "PBEsol single point of a clean slab, with the search for lower states, in the DFT code (68 atoms): 359 s on 16 vCPUs (Intel Xeon).", "PBEsol states of a free atom in the DFT code (1 atoms): 10 s on 8 vCPUs (AMD EPYC).", "PBEsol points that settle a minimum, and its search for lower states, in the DFT code, 6 runs (69 atoms): 28 to 45 s each on one H100.", "PBEsol single points that steer the search in the DFT code, 19 runs (69 atoms): 12 to 24 s each on one H100.", "PBEsol points that settle a saddle, and its search for lower states, in the DFT code, 9 runs (69 atoms): 32 to 45 s each on one H100.", "RPBE relaxation of a bulk metal in the DFT code (1 atoms): 6 s on 8 vCPUs (AMD EPYC).", "RPBE relaxation of a clean slab, 2 runs (68 atoms): 33 to 490 s each on 16 vCPUs (AMD EPYC, Intel Xeon).", "RPBE single point of a clean slab, with the search for lower states, in the DFT code (68 atoms): 625 s on 16 vCPUs (Intel Xeon).", "RPBE states of a free atom in the DFT code (1 atoms): 9 s on 8 vCPUs (AMD EPYC).", "RPBE points that settle a minimum, and its search for lower states, in the DFT code, 6 runs (69 atoms): 26 to 62 s each on one H100.", "search for sites and paths on the learned potential PET-OMat-S v1.0.0, corrected to the DFT points so far (69 atoms): 9,117 s on 16 vCPUs (AMD EPYC).", "RPBE single points that steer the search in the DFT code, 19 runs (69 atoms): 10 to 26 s each on one H100.", "RPBE points that settle a saddle, and its search for lower states, in the DFT code, 8 runs (69 atoms): 29 to 239 s each on one H100."]}